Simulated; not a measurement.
{"formula": "ScTiBe2Si2", "space_group": "P-3m1", "property": "optical response and colour of a metal", "method": {"name": "r²SCAN", "program": "dft", "known_error": "In our tests on 21 metals, its reflectance near 633 nm missed the measured one by 4 percentage points in the median, but by 19 to 28 in copper, TiN and AuAl₂, and in an earlier test by 38 in VN."}, "notes": ["The spectrum is that of independent particles, without local fields or spin–orbit coupling. The free electrons' damping isn't calculated, but taken as 0.1 eV. The transitions between bands are smeared by 0.1 eV, and their lifetimes, which would smooth peaks and dips, are left out.", "A reflectance is a flat surface's at normal incidence, and the colour is that of its mirror reflection in daylight. They and ε are means over polarisations. The film is free-standing and has that mean ε, and the sunlight is AM1.5G. The sphere is far smaller than the wavelength, and a value for a range is a mean over photon energy.", "The lowest plasmon is taken as the first energy at which ε₁ rises through zero with an ε₂ under 2, or under 5 if that zero is sharp. The strongest peak of energy loss can lie far higher. Over 8 eV ε₁ often grazes zero, so the plasmon can be many eV wide, and another zero could have counted. Its energy hasn't been tested against measurement."], "structure": {"cell": {"a": 3.702, "c": 6.961}, "sites": [["Sc", "1a", 0, 0, 0], ["Ti", "1b", 0, 0, 0.5], ["Be", "2d", "1/3", "2/3", 0.2739], ["Si", "2d", "1/3", "2/3", 0.7381]], "relaxed_in": "r²SCAN", "starting_structure": "a calculated one from the Open Quantum Materials Database"}, "values": {"unscreened_plasma_energy_of_free_electrons_eV": 4.13, "least_unscreened_plasma_energy_over_polarisations_eV": 3.84, "polarisation_of_plasmon_and_onset": "across c", "lowest_plasmon_eV": 17.63, "interband_onset_eV": null, "reflectance_percent": {"450 nm": 47, "550 nm": 49, "633 nm": 49, "650 nm": 49}, "permittivity_at_633_nm": {"ε1": 4.3, "ε2": 18}, "interband_ε2": {"0.5 eV": 27, "0.75 eV": 29, "1 eV": 22, "1.25 eV": 23, "1.5 eV": 21, "2 eV": 18, "3 eV": 12, "5 eV": 11}, "colour_CIELAB": {"L*": 76, "a*": -2, "b*": 2, "C*": 3}, "sunlight_absorbed_by_an_opaque_piece_percent": 48, "daylight_through_a_10_nm_film_percent": 25, "width_of_hyperbolic_range_eV": 0.0, "absorption_of_a_small_sphere_in_water_um2_per_um3": {"400 to 700 nm": 15, "700 to 1350 nm": 6.0}, "mean_interband_ε2_from_800_to_2500_nm": 24}, "ground_state": {"method": "r²SCAN", "program": "dft", "energy_above_hull_meV_per_atom": 29, "magnetic_order": "none"}, "notes_on_the_results": {"notes": ["The free electrons' plasma energy is 4.13 eV (4.3 across c and 3.8 along c). The plasmon is given for light polarised across c, where the crystal conducts best. That polarisation's ε₁ first rises through zero at 1.08 eV, but with an ε₂ of 26 that is too damped to count as a plasmon. The lowest zero that is sharp, or has little loss, is the plasmon at 17.63 eV.", "Up to 8 eV, the mean ε₂ of the transitions between bands has local peaks of 29 at 0.7 eV and 10 at 6.6 eV. For light polarised across c, the ε₂ of the transitions between bands is already over 1 at 0.3 eV, the lowest energy that is looked at, so no onset is given. A clear window, in which it stays under 1 just above the plasmon, is looked for only where the plasmon lies under 5 eV.", "At 633 nm, depending on the polarisation, it reflects 51% across c and 46% along c, a contrast of 5 points.", "The absorption of a small sphere of it in water has no strong, clear peak between 0.5 and 5 eV, but rises to 42 μm² per μm³ by 5 eV. The sphere's plasmon needs ε₁ near −3.5 and a small ε₂.", "From 2.85 eV to 3.59 eV, ε₁ is negative for one polarisation and positive for another, and that is the widest of several such stretches. But to count as hyperbolic it has to be larger in size than ε₂ in both, and no such range is 0.05 eV wide. Within that stretch it comes nearest at 2.96 eV, where ε is −0.61 + 13i across c and 2.1 + 12i along c."]}, "run_times": {"this_property": ["r²SCAN single point with independent-particle optics (6 atoms, 972 k-points, 55 bands, k·p interpolation between the k-points): 42 s on 4 vCPUs (Intel Xeon)."]}}